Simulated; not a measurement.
{"formula": "Ba2MnSi2O7", "space_group": "C2/c", "property": "surface energy and band edges", "of": {"face": "(0 0 1)", "termination": "half a plane of MnO, with O at 0.11 Å beneath it as cut"}, "method": {"name": "r²SCAN+U (U = 1.7 eV on Mn) on a slab", "program": "dft"}, "notes": ["The cut leaves half of one plane on each side, and a face that ends in a whole plane can have very different values.", "The cut breaks 10.9 Ba–O (2.84 to 2.98 Å), 4.4 Mn–O (2.03 to 2.05 Å) and 2.2 Si–O (1.67 Å) bonds per nm², for the two new faces together.", "With a U, the d or f electrons at a face may have several states, and no other was sought.", "The slab is bare and stoichiometric. A learned potential (PET-OMat) chose its cut and starting positions, from which r²SCAN+U relaxed it, with its middle held.", "The remaining notes are on the crystal's structure and ground state.", "In our tests on oxides of divalent Mn or Ni, the gap in r²SCAN with a U was mostly too narrow, by up to 1.8 eV.", "r²SCAN+U can choose the wrong magnetic order, or give one to a crystal that really has none."], "caution": "Some of these results are doubtful; see the notes after them.", "structure": {"cell": {"a": 8.539, "b": 10.72, "c": 8.626, "beta": 111.48}, "sites": [["Ba", "8f", 0.2255, 0.0419, 0.4739], ["Mn", "4e", 0, 0.7387, 0.25], ["Si", "8f", 0.113, 0.2848, 0.1398], ["O", "4e", 0, 0.3339, 0.25], ["O", "8f", 0.0269, 0.3558, 0.962], ["O", "8f", 0.1113, 0.1348, 0.1329], ["O", "8f", 0.2026, 0.153, 0.7633]], "relaxed_in": "r²SCAN+U (U = 1.7 eV on Mn)", "starting_structure": "a calculated one from the Open Quantum Materials Database", "slab": {"atoms": 96, "thickness_A": 16.1, "surface_cell": {"a": 8.54, "b": 10.72, "gamma": 90.0}}}, "values": {"surface_energy_J_per_m2": null, "ionisation_energy_eV": null, "electron_affinity_eV": null}, "ground_state": {"method": "r²SCAN+U", "program": "dft", "energy_above_hull_meV_per_atom": 7, "magnetic_order": "antiferromagnetic"}, "notes_on_the_results": {"notes": ["More than 3.5 Å below the face, neighbouring atoms move 1.3 Å against each other as the slab relaxes, so it may no longer be a piece of this crystal. So its figures are unreliable, and none is given as a value.", "The remaining notes are on the crystal's structure and ground state.", "The crystal lies 7 meV per atom above another structure of this formula, one from OQMD in space group P-42_1m."], "on_the_method": {"known_error": "None applies, since it gives no value."}}, "run_times": {"this_property": ["The learned potential PET-OMat, first guess at the structure, which DFT may not use (24 atoms): 8 s on 4 vCPUs (AMD EPYC).", "The learned potential PET-OMat, screening and relaxations of candidate slabs, 4 runs: from 2.4 min (at most 96 atoms, 1 face) to 10 min (at most 96 atoms, 12 faces) on 16 vCPUs (AMD EPYC), summing to 21 min.", "r²SCAN+U relaxation in a fixed cell, 7 runs (spin-polarised, cell with vacuum): from 43 s (48 atoms, 4 k-points, 5 steps) to 5.9 min (72 atoms, 9 k-points, 16 steps) on 16 vCPUs (Intel Xeon), summing to 17 min.", "r²SCAN+U single point, 13 runs (spin-polarised): from 25 s (48 atoms, 4 k-points, cell with vacuum) to 3.3 min (96 atoms, 6 k-points, cell with vacuum) on 16 vCPUs, summing to 15 min.", "r²SCAN+U single point (24 atoms, 3×3×3 k-mesh, spin-polarised): 42 s on 4 vCPUs (Intel Xeon).", "r²SCAN+U single point with band energies, 4 runs (spin-polarised): from 27 s (24 atoms, 3×3×3 k-mesh, bands at 1 k-point) to 3.9 min (72 atoms, 9 k-points, bands at 20 k-points, cell with vacuum) on 16 vCPUs, summing to 9.4 min.", "r²SCAN+U single point with band energies (24 atoms, 18 k-points, bands at 1 k-point, spin-polarised): 49 s on 4 vCPUs (Intel Xeon).", "HSE06 single point with band energies (24 atoms, 18 k-points, bands at 1 k-point, spin-polarised): 56 s on 16 vCPUs (Intel Xeon).", "HSE06 single point, 2 runs (48 atoms, 4 k-points, spin-polarised, cell with vacuum): 2.4 to 3.8 min each on 16 vCPUs (Intel Xeon).", "Together these used 19 vCPU-hours.", "These runs were for 4 cuts of its faces together."]}}